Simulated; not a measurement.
{"title": "The resistivity that dilute F adds to Nb", "method": "Plane-wave PAW DFT in our DFT code, at 570 eV with a Fermi–Dirac smearing of 0.1 eV. In a small cell of 64 sites, r²SCAN relaxed each defect from one or more shaken starts with no symmetry, and the lowest end was searched for lower electronic and magnetic states in each functional but LAK, which is run without spin, and only where r²SCAN finds no moment. A moment that gains under 0.01 eV is dropped. That form, and up to two within 0.2 eV of it, were then relaxed with their symmetry held in a large cell of 216 sites at the crystal's own lattice, which chose between them. The resistivity is that of a lone defect in the infinite metal, to all orders in the large cell's self-consistent potential (on 3×3×3 k-points), and is averaged over its equivalent sites and orientations. One at.% is one defect for each 100 of the crystal's atoms. PBEsol, RPBE and LAK take the same structure, scaled to their own volume of the crystal. It's the cold, dilute limit, with no phonons, clusters or Kondo effect, and with no spin–orbit coupling unless that is named.", "our tests": "In our r²SCAN tests on about ten symmetric defects in six good metals, a denser mesh or a smearing of 0.04 eV changed the resistivity by at most 2%, and a cell of half the size by at most 4% (or 5% for one very weak scatterer). On 28 impurities' places, about twice as many fresh starts of the same kinds found nothing lower by more than about 0.01 eV, but other kinds of start often did. The functionals' spread is no bound on the error. Every guest between the sites also had a separate search, which began with it in a host atom's place. That found a lower form for about one in twelve, all in compounds, and their records give that form or tell of it. About half of all the guests between the sites also had a wider search in VASP, which led to a form lower than ours for about 4% of them, so some of the rest probably have one too. Where H, B, C, N, O, F, P, S, Cl or Ar stands for a host atom, it was also searched from farther off that site. That found a lower form or pair at about one site in five, as their records say. Other guests had that search only in a few roomy hosts. About 600 of the searched sites also had a wider search in VASP, which led to a still lower form or pair at about 4% of them, so some of the rest probably have one too.", "lab check": "This method passed its lab check on elemental metals. The main method differed from the measured residual resistivities of 67 solutes and vacancies, in 12 elemental metals, by 30% on average, where our limit for passing is 35%. The 6 vacancies were off by a factor of 1.6 on average (5 too high), and the 12 solutes in cobalt by a factor of 1.6 on average (11 too low). The worst was a magnetic solute, too low by a factor of 4.9 in r²SCAN, but within a quarter in three other functionals. The main method differed from 6 less certain values, among them Ru's only two, by a factor of 2.3 on average. We found no measurement for Rh, Ir or a compound.", "host": {"formula": "Nb", "structure": "bcc", "space group": "Im-3m (229)", "a, b and c in r²SCAN, Å": [3.304, 3.304, 3.304]}, "defects": [{"defect": "F between the sites", "the added resistivity in the dilute limit, in µΩ·cm per at.%, as a mean over directions": {"r²SCAN": 5.22, "PBEsol": 4.97, "RPBE": 5.19, "LAK": 5.72}, "the methods' range, as % of their mean": 14, "that resistivity from the small cell, in r²SCAN": {"relaxed": 4.93}, "the relaxed defect, in r²SCAN": {"nearest atoms' distances from it, Å (and those of their sites in the perfect crystal)": ["2 Nb at 2.10 (1.65)", "4 Nb at 2.38 (2.34)"], "largest move of a host atom, Å": 0.45, "swelling of the crystal at a fixed number of sites, Å³, from the stress": 10.2, "Bader charge, e": -0.87}, "search": {"starts": 4, "of which ended in this form": 4}}, {"defect": "F bound to a vacancy on the Nb site", "the added resistivity in the dilute limit, in µΩ·cm per at.%, as a mean over directions": {"r²SCAN": 5.9, "PBEsol": 5.6, "RPBE": 5.86, "LAK": 6.47}, "the methods' range, as % of their mean": 15, "that resistivity from the small cell, in r²SCAN": {"relaxed": 5.92, "with the host's atoms left on their sites": 4.91}, "the relaxed defect, in r²SCAN": {"nearest atoms' distances from it, Å (and those of their sites in the perfect crystal)": ["1 Nb at 2.23 (1.98)", "4 Nb at 2.32 (2.36)"], "largest move of a host atom, Å": 0.25, "distance from the site's middle, Å": 1.32, "swelling of the crystal at a fixed number of sites, Å³, from the stress": -3.7, "Bader charge, e": -0.84}, "search": {"starts": 4, "of which ended in this form": 4}}], "where it sits": {"about": "Each place's energy over the lowest one's, in eV, with any host atom that it replaces returned to the crystal. Vibrations are left out, and this doesn't say how much dissolves.", "between the sites": {"r²SCAN": 0.0, "PBEsol": 0.0, "RPBE": 0.0}, "bound to a vacancy on the Nb site": {"r²SCAN": 1.27, "PBEsol": 1.09, "RPBE": 0.98}}, "series": ["The resistivity of F between the sites in conductors for wiring", "The resistivity of foreign atoms between the sites of Nb", "The resistivity of F in place of an atom in conductors for wiring", "The resistivity of foreign atoms on the Nb site of Nb"], "structures, in r²SCAN": {"crystal": {"primitive vectors, Å": [[-1.6522, 1.6522, 1.6522], [1.6522, -1.6522, 1.6522], [1.6522, 1.6522, -1.6522]], "atoms, Å": ["Nb 0 0 0"], "supercell, in primitive vectors": [[6, 0, 0], [0, 6, 0], [0, 0, 6]]}, "F between the sites": {"place in the crystal, Å": [1.652, 1.652, 0.0], "nearest atoms, from there": ["F 0 0 0", "Nb 0 0 -2.1", "Nb 0 0 2.1", "Nb -1.682 -1.682 0", "Nb 1.682 -1.682 0", "Nb -1.682 1.682 0", "Nb 1.682 1.682 0", "Nb 0 -3.305 1.669", "Nb 3.305 0 -1.669", "Nb -3.305 0 -1.669", "Nb -3.305 0 1.669", "Nb 0 3.305 -1.669", "Nb 3.305 0 1.669", "Nb 0 3.305 1.669", "Nb 0 -3.305 -1.669", "Nb 1.682 1.682 -3.386", "Nb -1.682 1.682 -3.386", "Nb -1.682 -1.682 3.386", "Nb 1.682 -1.682 3.386", "Nb -1.682 1.682 3.386", "Nb 1.682 1.682 3.386", "Nb 1.682 -1.682 -3.386", "Nb -1.682 -1.682 -3.386"]}, "F bound to a vacancy on the Nb site": {"place in the crystal, Å": [0.0, 0.0, 0.0], "nearest atoms, from there": ["F 0 1.322 0", "Nb -1.595 -1.613 1.595", "Nb 1.595 -1.613 1.595", "Nb 1.595 -1.613 -1.595", "Nb -1.595 -1.613 -1.595", "Nb 1.627 1.627 -1.627", "Nb -1.627 1.627 -1.627", "Nb -1.627 1.627 1.627", "Nb 1.627 1.627 1.627", "Nb 3.35 -0.003 0", "Nb -3.35 -0.003 0", "Nb 0 -0.003 3.35", "Nb 0 -0.003 -3.35", "Nb 0 -3.363 0", "Nb 0 3.554 0", "Nb 0 -3.286 3.284", "Nb 0 -3.286 -3.284", "Nb 3.284 -3.286 0", "Nb -3.284 -3.286 0", "Nb -3.286 -0.009 3.286", "Nb 3.286 -0.009 3.286", "Nb 3.286 -0.009 -3.286", "Nb -3.286 -0.009 -3.286", "Nb 0 3.298 -3.287", "Nb 3.287 3.298 0", "Nb -3.287 3.298 0", "Nb 0 3.298 3.287"]}}, "run_times": ["r²SCAN relaxation of the perfect crystal in our DFT code (1 atoms): 4 s on 8 vCPUs (AMD EPYC).", "r²SCAN relaxations from several starts, without symmetry, in our DFT code, 2 runs (64 to 65 atoms): 1,279 to 1,353 s each on 16 vCPUs (Intel Xeon, Intel Xeon 6975P-C).", "r²SCAN search for lower electronic states in our DFT code, 2 runs (64 to 65 atoms): 667 to 2,877 s each on 16 vCPUs (Intel Xeon, Intel Xeon 6975P-C).", "PBEsol stresses of the perfect crystal, for its volume, in our DFT code (1 atoms): 7 s on 8 vCPUs (AMD EPYC).", "PBEsol search for lower electronic states in our DFT code, 2 runs (64 to 65 atoms): 292 to 424 s each on 16 vCPUs (AMD EPYC, Intel Xeon 6975P-C).", "RPBE stresses of the perfect crystal, for its volume, in our DFT code (1 atoms): 7 s on 8 vCPUs (AMD EPYC).", "RPBE search for lower electronic states in our DFT code, 2 runs (64 to 65 atoms): 315 to 730 s each on 16 vCPUs (Intel Xeon, Intel Xeon 6975P-C).", "r²SCAN relaxation in our DFT code, 2 runs (216 to 217 atoms): 386 to 680 s each on 16 vCPUs (AMD EPYC, AMD EPYC 9755).", "r²SCAN residual resistivity in our DFT code, in which at least one calculation stopped for want of memory: 643 s on 16 vCPUs (Intel Xeon).", "r²SCAN residual resistivity in our DFT code (217 atoms): 34 s on one H100.", "PBEsol residual resistivity in our DFT code, 2 runs (216 to 217 atoms): 808 to 980 s each on 16 vCPUs (Intel Xeon 6975P-C).", "RPBE residual resistivity in our DFT code, 2 runs (216 to 217 atoms): 996 to 1,177 s each on 16 vCPUs (AMD EPYC 9755).", "LAK stresses of the perfect crystal, for its volume, in our DFT code (1 atoms): 10 s on 8 vCPUs (AMD EPYC).", "LAK residual resistivity in our DFT code, 2 runs (216 to 217 atoms): 685 to 1,228 s each on 16 vCPUs (AMD EPYC, Intel Xeon 6975P-C).", "r²SCAN residual resistivity in our DFT code, 4 runs (64 to 216 atoms): 192 to 1,278 s each on 16 vCPUs (Intel Xeon, Intel Xeon 6975P-C, Intel Xeon Platinum 8488C).", "r²SCAN single point on the perfect supercell in our DFT code, 2 runs (64 to 216 atoms): 40 to 46 s each on 16 vCPUs (AMD EPYC, Intel Xeon).", "PBEsol single point on the perfect supercell in our DFT code (216 atoms): 44 s on 16 vCPUs (AMD EPYC).", "RPBE single point on the perfect supercell in our DFT code (216 atoms): 43 s on 16 vCPUs (AMD EPYC).", "r²SCAN stresses of the perfect crystal, for its volume, in our DFT code (1 atoms): 8 s on 8 vCPUs (AMD EPYC)."]}